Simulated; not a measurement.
{"formula": "Ca3MgBr8", "space_group": "R-3m", "property": "spin–orbit splittings at the band edges", "method": {"name": "r²SCAN with spin–orbit coupling", "program": "dft", "known_error": "In our tests on 11 semiconductors with no atom heavier than tellurium, r²SCAN's split-off energies were typically 5% under the measured ones (in Carrier and Wei, arXiv:cond-mat/0403409), while its gaps are usually too narrow, and its spin splittings have had only one test against measurement (Sakano et al., arXiv:1205.3005)."}, "notes": ["The bands, and so the gap, were made self-consistent with spin–orbit coupling, with no atom moved.", "The crystal has an inversion, which with time reversal keeps every level twofold, so no band's spins are split.", "The remaining notes are on the crystal's structure and ground state.", "The gap of a halide in r²SCAN+rVV10 is typically 25 to 35% too narrow, by our tests."], "caution": "Some of these results are doubtful; see the notes after them.", "structure": {"cell": {"a": 8.261, "c": 18.808}, "sites": [["Ca", "9d", 0.5, 0, 0.5], ["Mg", "3b", 0, 0, 0.5], ["Br", "6c", 0, 0, 0.2505], ["Br", "18h", 0.1567, 0.8433, 0.5813]], "relaxed_in": "r²SCAN+rVV10", "starting_structure": "a calculated one from the Alexandria database"}, "values": {"r²SCAN_gap_without_the_coupling_eV": 4.6, "r²SCAN_gap_with_the_coupling_eV": 4.5, "valence_top_at": "Γ", "conduction_bottom_at": "Γ", "valence_spin_splitting_meV": 0, "valence_spin_splitting_coefficient_α_eV_Å": 0, "conduction_spin_splitting_meV": 0, "conduction_spin_splitting_coefficient_α_eV_Å": 0}, "ground_state": {"method": "r²SCAN+rVV10", "program": "dft", "energy_above_hull_meV_per_atom": 13, "magnetic_order": "none"}, "notes_on_the_results": {"notes": ["Without the coupling, the valence edge at Γ has three levels within 339 meV. With it, the second pair of levels there lies 266 meV lower than the first, and the third 504 meV lower. The closest fit to one threefold level has a split-off energy of 289 meV. That doesn't count as a value, since levels so far apart may be unrelated, and fit by chance.", "Without the coupling, the conduction edge isn't a threefold level that lies clear of the other bands, so it gets no split-off energy.", "The remaining notes are on the crystal's structure and ground state.", "The crystal's relaxation began in space group C2/m with 12 atoms in the primitive cell, and ended within 0.03 Å of the higher symmetry of space group R-3m."]}, "run_times": {"this_property": ["r²SCAN single point, 2 runs (12 atoms): 13 s (3×3×3 k-mesh) and 14 s (105 k-points) on 4 vCPUs.", "r²SCAN single point with band energies (12 atoms, 3×3×3 k-mesh, bands at 75 k-points): 10 s on 16 vCPUs (AMD EPYC).", "r²SCAN single point with band energies (12 atoms, 3×3×3 k-mesh, bands at 5 k-points): 8 s on 4 vCPUs (AMD EPYC).", "r²SCAN+SOC single point with band energies (12 atoms, 3×3×3 k-mesh, with a search for the band edges over many further k-points): 11 s on 16 vCPUs (AMD EPYC).", "Together these used 7.9 vCPU-minutes."]}}